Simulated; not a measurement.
{"formula": "Cs7Co4Se8", "space_group": "C2/c", "property": "electric field gradients and quadrupole couplings", "method": {"name": "r²SCAN+rVV10", "program": "dft", "known_error": "In our tests on 74 crystals, none a known magnet or with a U, 83 quadrupole couplings lay typically 10% from the measured ones, but small ones can be far off, and in four salts with nearly degenerate d orbitals Fe's Mössbauer splittings were mostly 1.6 to 3 times too large."}, "notes": ["The gradients are for atoms at rest. Vzz is the tensor's principal value of largest size. A coupling is the size of eQVzz/h, for the isotope's tabulated quadrupole moment Q (Stone, IAEA, INDC(NDS)-0833, 2021). A site's number counts its element's sites in the structure's order.", "The gradients are those of the magnetic state, whose order, uneven filling of the orbitals or slight distortion can give a site a gradient or an asymmetry that the structure's symmetry forbids. Where it makes a site's atoms differ, the largest is given. An NQR line leaves out the hyperfine field of that order, which would split it.", "The remaining notes are on the crystal's structure and ground state.", "r²SCAN's large moments can open a gap in a chalcogenide or pnictide of Fe, Co or Ni that is really a metal, as FeSe is, though a real gap may also be over twice as wide.", "r²SCAN+rVV10 can choose the wrong magnetic order, or give one to a crystal that really has none."], "caution": "Some of these results are doubtful; see the notes after them.", "structure": {"cell": {"a": 19.342, "b": 8.747, "c": 17.042, "beta": 117.47}, "sites": [["Cs", "4e", 0, 0.2315, 0.25], ["Cs", "8f", 0.0023, 0.2507, 0.4852], ["Cs", "8f", 0.237, 0.2363, 0.1111], ["Cs", "8f", 0.2406, 0.2456, 0.3616], ["Co", "8f", 0.0584, 0.1631, 0.7259], ["Co", "8f", 0.0596, 0.3726, 0.8335], ["Se", "8f", 0.0776, 0.4318, 0.7033], ["Se", "8f", 0.0798, 0.1036, 0.8759], ["Se", "8f", 0.1343, 0.0093, 0.6851], ["Se", "8f", 0.1403, 0.4743, 0.4513]], "relaxed_in": "r²SCAN+rVV10", "starting_structure": "a calculated one from the Materials Cloud three-dimensional crystals database, as copied in the data set Massive Atomic Diversity"}, "values": {"sites": {"Cs1": {"Vzz_1e21_V_per_m2": -12.6, "asymmetry": 0.19, "isotope": "133Cs", "quadrupole_coupling_size_MHz": 1.04, "highest_NQR_line_MHz": 0.223}, "Cs2": {"Vzz_1e21_V_per_m2": 6.03, "asymmetry": 0.34, "isotope": "133Cs", "quadrupole_coupling_size_MHz": 0.5, "highest_NQR_line_MHz": 0.106}, "Cs3": {"Vzz_1e21_V_per_m2": 5.39, "asymmetry": 0.2, "isotope": "133Cs", "quadrupole_coupling_size_MHz": 0.447, "highest_NQR_line_MHz": 0.095}, "Cs4": {"Vzz_1e21_V_per_m2": 1.71, "asymmetry": 0.9, "isotope": "133Cs", "quadrupole_coupling_size_MHz": 0.142, "highest_NQR_line_MHz": 0.028}, "Co1": {"Vzz_1e21_V_per_m2": 5.13, "asymmetry": 0.2, "Vzz_axis": "at 57° to its shortest bond (to Se)", "isotope": "59Co", "quadrupole_coupling_size_MHz": 52.1, "highest_NQR_line_MHz": 11.1}, "Co2": {"Vzz_1e21_V_per_m2": 5.14, "asymmetry": 0.26, "Vzz_axis": "at 59° to its shortest bond (to Se)", "isotope": "59Co", "quadrupole_coupling_size_MHz": 52.2, "highest_NQR_line_MHz": 11.1}, "Se1": {"Vzz_1e21_V_per_m2": -8.74, "asymmetry": 0.96}, "Se2": {"Vzz_1e21_V_per_m2": -8.31, "asymmetry": 0.99}, "Se3": {"Vzz_1e21_V_per_m2": 5.62, "asymmetry": 0.02}, "Se4": {"Vzz_1e21_V_per_m2": 5.56, "asymmetry": 0.16}}}, "ground_state": {"method": "r²SCAN+rVV10", "program": "dft", "energy_above_hull_meV_per_atom": 0, "magnetic_order": "antiferromagnetic"}, "notes_on_the_results": {"notes": ["By Löwdin's projections, Co1's d orbitals hold 7.51 electrons, and dxy + dx²−y² − (dxz + dyz)/2 − dz² is +0.16, with z along the axis of Vzz; Co2's d orbitals hold 7.51 electrons, and dxy + dx²−y² − (dxz + dyz)/2 − dz² is +0.16, with z along the axis of Vzz. These counts move charge from anions to cations, so they compare only between sites with like neighbours, and to about 0.03 electron. A positive imbalance makes Vzz more positive, but uneven p orbitals, which aren't counted, often outweigh it.", "Where the asymmetry is near 1, Vzz's sign and axis say little."]}, "run_times": {"this_property": ["r²SCAN+rVV10 single point with electric field gradients, with its SCF unconverged, 2 runs (38 atoms, 30 k-points, spin-polarised): 20 to 37 min each on 16 vCPUs (AMD EPYC).", "r²SCAN+rVV10 single point with electric field gradients (38 atoms, 30 k-points, spin-polarised): 19 min on 32 vCPUs (AMD EPYC).", "r²SCAN+rVV10 single point, with its SCF unconverged (38 atoms, 30 k-points, spin-polarised): 20 min on 16 vCPUs (AMD EPYC).", "r²SCAN+rVV10 single point (38 atoms, 30 k-points, spin-polarised): 21 min on 32 vCPUs (AMD EPYC).", "Together these used 42 vCPU-hours."]}}